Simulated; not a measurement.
{"formula": "Mg5PdAg2", "space_group": "Pbam", "property": "relaxed structure and formation energy", "method": {"name": "r²SCAN", "program": "dft", "known_error": "On alloys and other crystals with few anions or none in our tests, it missed measured formation enthalpies by 0.05 eV per atom and volumes by 1.5% on average. Its competing phases and elements may have used any of our builds. Put on one zero, their energies agreed within 0.13 meV per atom in nine of ten, but about one magnetic run in fifty ended in another state."}, "notes": ["A learned potential took the relaxation's first steps, and DFT finished it. No distortion of lower symmetry was looked for, except any that an order of spins or orbitals brings, so the crystal may be unstable against one.", "The hull is built from a list of measured and predicted phases of these elements, in the same method. Most of those were relaxed by a learned potential and then loosely by DFT, which in a few left the potential's cell as it was.", "In our tests the cohesive energies of 22 transition metals missed by 0.4 eV per atom on average, and a compound carries its elements' errors in proportion.", "The states at the Fermi level are averaged over about 0.1 eV.", "A label such as Mg1 counts that element's sites, in the structure's order.", "The formation energy is relative to hcp Mg, fcc Pd (ferromagnetic in r²SCAN, unlike the real metal; the moments lower that metal by about 10 meV per Pd atom) and fcc Ag.", "Our list of phases has no other structure of this formula, so none was compared."], "values": {"formation_energy_eV_per_atom": -0.291, "energy_above_hull_meV_per_atom": 26, "cohesive_energy_eV_per_atom": 2.59, "band_gap_eV": 0.0, "states_at_fermi_level_per_eV_per_atom": 0.32, "unenhanced_sommerfeld_coefficient_mJ_per_K2_per_mol_of_atoms": 0.74, "density_g_per_cm3": 5.02, "volume_Å3_per_atom": 18.35, "magnetic_order": "none", "dimensions_of_bonding": 3, "is_polar": false, "nearest_neighbours_Å": {"Mg–Pd": 2.68, "Mg–Ag": 2.85}, "neighbours": {"Mg1": "4 Ag at 2.86 Å, 2 Pd at 2.88 Å and 6 Mg (2 at 3.07 and 4 at 3.22 Å)", "Mg2": "1 Pd at 2.68 Å, 4 Ag (2 at 2.86 and 2 at 3.16 Å) and 7 Mg at 2.91 to 3.16 Å", "Mg3": "2 Pd at 2.75 Å, 4 Ag at 2.85 to 2.94 Å and 7 Mg at 3.08 to 3.22 Å", "Pd": "8 Mg (2 at 2.68, 4 at 2.75 and 2 at 2.88 Å) [cube]", "Ag": "10 Mg at 2.85 to 3.16 Å"}, "shortest_distances_of_other_pairs_Å": {"Pd–Ag": 3.35, "Ag–Ag": 3.47}, "lowest_mixture_of_other_formulas": [{"formula": "Mg4PdAg", "space_group": "F-43m", "share_of_atoms": 0.75, "formation_energy_eV_per_atom": -0.352, "structure_is_by_analogy": true}, {"formula": "MgAg", "space_group": "Pm-3m", "share_of_atoms": 0.25, "formation_energy_eV_per_atom": -0.211, "structure_is_from": "the Materials Project"}], "energy_above_that_mixture_meV_per_atom": 26}, "structure": {"cell": {"a": 5.762, "b": 11.205, "c": 4.547}, "sites": [["Mg", "2a", 0, 0, 0], ["Mg", "4g", 0.1151, 0.2679, 0], ["Mg", "4h", 0.1652, 0.6082, 0.5], ["Pd", "2c", 0, 0.5, 0], ["Ag", "4h", 0.1574, 0.8683, 0.5]], "relaxed_in": "r²SCAN", "before_relaxation": {"source": "a calculated one from the Alexandria database", "space_group": "Pbam", "cell": {"a": 5.809, "b": 11.293, "c": 4.585}, "sites": [["Mg", "2a", 0, 0, 0], ["Mg", "4g", 0.1189, 0.2678, 0], ["Mg", "4h", 0.1617, 0.6077, 0.5], ["Pd", "2c", 0, 0.5, 0], ["Ag", "4h", 0.1518, 0.8674, 0.5]]}}, "notes_on_the_results": {"notes": ["The relaxed crystal is itself among the listed phases, one from Alexandria.", "No lower state came from starting with parallel spins."]}, "run_times": {"relaxation_and_ground_state": ["The learned potential PET-MAD, first guess at the structure, which DFT may not use (16 atoms): 12 s on 4 vCPUs (AMD EPYC).", "r²SCAN single point, 2 runs (16 atoms): 19 s (126 k-points, light settings) and 21 s (36 k-points, spin-polarised) on 4 vCPUs (AMD EPYC).", "r²SCAN single point, 3 runs (16 atoms): from 7 s to 13 s (both of those: 126 k-points, spin-polarised, light settings) on 16 vCPUs (AMD EPYC), summing to 33 s.", "r²SCAN relaxation, 2 runs (16 atoms): 17 s (140 k-points, 5 steps) and 18 s (288 k-points, 4 steps) on 16 vCPUs (AMD EPYC).", "r²SCAN single point with band energies (16 atoms, 168 k-points, bands at 156 k-points): 14 s on 16 vCPUs (AMD EPYC).", "Together these used 25 vCPU-minutes."]}}